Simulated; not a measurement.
{"formula": "YAuO2", "space_group": "P6_3/mmc", "property": "refractive index and optical absorption", "method": {"name": "r²SCAN by independent particles, moved to HSE06's gap, without excitons, local fields, phonons or spin–orbit coupling", "program": "dft", "known_error": "In our tests on 54 crystals with direct gaps over 1.2 eV, it missed the refractive index measured below the gap by 3% on average, while Abbe numbers were about a quarter too high, and absorption near the edge was often only half the measured."}, "notes": ["If p, d or f levels of Au form a band edge, spin–orbit coupling mixes them, which can shrink the spread between polarisations.", "The onsets share the error of HSE06's gap. In our tests on 150 semiconductors to which it gave 1 to 4 eV, HSE06 missed the measured gap by 0.3 eV on average, and was up to about 1 eV too narrow in ionic ones.", "The remaining notes are on the crystal's structure and ground state.", "In our tests on compounds of Rh, Ir, Pd, Pt or Au with oxygen or a halogen, the gap in r²SCAN was typically 30 to 50% narrower than HSE06's, which may itself be too wide.", "With spin–orbit coupling a gap in r²SCAN is usually too narrow, so it needn't be nearer the real one than the gap without."], "caution": "Some of these results are doubtful; see the notes after them.", "values": {"refractive_index_at_long_wavelengths": 2.24, "electronic_permittivity": 5.02, "refractive_index_at_589_nm": 2.35, "refractive_index_at_589_nm_by_polarisation": {"across c": 2.41, "along c": 2.23}, "birefringence_at_long_wavelengths": 0.125, "birefringence_at_589_nm": 0.188, "abbe_number": 14, "onset_of_direct_absorption_at_1_per_μm_eV": 3.65, "onset_above_band_gap_eV": 0.0, "onset_of_direct_absorption_at_10_per_μm_eV": 3.72, "direct_absorption_at_589_nm_per_μm": 0, "efficiency_of_an_ideal_solar_cell_0.5_μm_thick_by_direct_absorption_percent": 0.7}, "structure": {"cell": {"a": 3.556, "c": 12.05}, "sites": [["Y", "2a", 0, 0, 0], ["Au", "2c", "1/3", "2/3", 0.25], ["O", "4f", "1/3", "2/3", 0.0824]], "relaxed_in": "r²SCAN", "starting_structure": "a calculated one from the Materials Project"}, "ground_state": {"method": "r²SCAN", "program": "dft", "energy_above_hull_meV_per_atom": 59, "magnetic_order": "none"}, "notes_on_the_results": {"notes": ["Every transition is moved up by 0.59 eV, which makes the least direct gap 3.65 eV, as in HSE06. That is also its band gap.", "The transition across r²SCAN's least direct gap, at M, is allowed: its Kane energy 2|p|²/m is 5.34 eV, as a mean over polarisations (8.0 across c and 0.00 along c).", "Some polarisation reaches 1 per μm at 3.65 eV, and at 3.86 eV all of them do, a spread of 0.21 eV. By axis, it is first reached at 3.65 eV across c and 3.86 eV along c.", "Up to 11 eV, the mean ε₂, smoothed by 0.1 eV, has peaks of 7.6 at 4.6 eV, 4.6 at 7.3 eV and 5.4 at 8.9 eV.", "Spin–orbit coupling, which is left out, narrows the least direct gap by 0.29 eV, and may move the onsets by as much."]}, "run_times": {"this_property": ["HSE06 single point with band energies (8 atoms, 54 k-points, bands at 3 k-points): 18 s on 16 vCPUs (AMD EPYC).", "r²SCAN single point with independent-particle optics (8 atoms, 192 k-points, 80 bands, k·p interpolation between the k-points): 25 s on 4 vCPUs (AMD EPYC).", "r²SCAN single point with independent-particle optics (8 atoms, 192 k-points, 1 k-point for the optics, 25 empty bands): 7 s on 4 vCPUs (AMD EPYC).", "Together these used 6.9 vCPU-minutes."]}}